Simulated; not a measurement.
{"formula": "SiAsH", "space_group": "Pm", "property": "band gap", "method": {"name": "HSE06, without phonons or spin–orbit coupling, but for the values that name the coupling", "program": "dft", "known_error": "In our tests on 150 semiconductors to which it gave 1 to 4 eV, HSE06 missed the measured gap by 0.3 eV on average, and was up to about 1 eV too narrow in ionic ones."}, "notes": ["HSE06's band edges were sought on its k-mesh, at points where the ground state's bands lie at or near their edges, and where its own levels pointed to a narrower gap. So a place that symmetry doesn't fix is usually taken from those bands, and is only rough.", "Coordinates of k are in the reciprocal axes of the conventional cell."], "values": {"band_gap_eV": 2.21, "gap_type": "indirect", "valence_top_at": "near k = (0.34, 0, −0.33)", "conduction_bottom_at": "zone-boundary point k = (0.5, 0, 0)", "least_direct_gap_eV": 2.5, "least_direct_gap_at": "zone-boundary point k = (0.5, 0, 0)", "band_gap_with_spin_orbit_eV": 2.2}, "structure": {"cell": {"a": 4.987, "b": 3.659, "c": 5.964, "beta": 106.95}, "sites": [["Si", "1a", 0, 0, 0], ["Si", "1b", 0.1844, 0.5, 0.543], ["As", "1a", 0.8988, 0, 0.3655], ["As", "1b", 0.283, 0.5, 0.9584], ["H", "1a", 0.7213, 0, 0.8187], ["H", "1b", 0.466, 0.5, 0.5038]], "relaxed_in": "r²SCAN+rVV10", "starting_structure": "a calculated one from the Alexandria database"}, "ground_state": {"method": "r²SCAN+rVV10", "program": "dft", "energy_above_hull_meV_per_atom": 29, "band_gap_eV": 1.79, "magnetic_order": "none"}, "notes_on_the_results": {"notes": ["The gap with spin–orbit coupling is HSE06's, less the 0.01 eV that the coupling takes from the gap in r²SCAN on this structure."]}, "run_times": {"this_property": ["HSE06 single point with band energies (6 atoms, 96 k-points, bands at 4 k-points): 9 s on 16 vCPUs (Intel Xeon).", "r²SCAN single point, 2 runs (6 atoms): 7 s (96 k-points) and 12 s (360 k-points) on 4 vCPUs (Intel Xeon).", "r²SCAN single point with band energies, 3 runs (6 atoms, 96 k-points): from 5 s (bands at 22 k-points) to 14 s (bands at 177 k-points) on 4 vCPUs (Intel Xeon), summing to 31 s.", "r²SCAN+SOC single point with band energies (6 atoms, 96 k-points, with a search for the band edges over many further k-points): 13 s on 16 vCPUs (Intel Xeon).", "Together these used 9.2 vCPU-minutes.", "Of these, the runs added for a study of the band edges with spin–orbit coupling (methods run: r²SCAN, r²SCAN+SOC) used 6.8 vCPU-minutes.", "A calculation may also rest on runs that weren't added for it."]}}